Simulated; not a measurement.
{"formula": "TaPd12In3", "space_group": "P4/mmm", "property": "relaxed structure and formation energy", "method": {"name": "r²SCAN", "program": "dft", "known_error": "On alloys and other crystals with few anions or none in our tests, it missed measured formation enthalpies by 0.05 eV per atom and volumes by 1.5% on average. Its competing phases and elements may have used any of our builds. Put on one zero, their energies agreed within 0.13 meV per atom in nine of ten, but about one magnetic run in fifty ended in another state."}, "notes": ["A learned potential took the relaxation's first steps, and DFT finished it. No distortion of lower symmetry was looked for, except any that an order of spins or orbitals brings, so the crystal may be unstable against one.", "The values with spin–orbit coupling rest on a further run, with no atom moved. All the others leave it out.", "The hull is built from a list of measured and predicted phases of these elements, in the same method. Most of those were relaxed by a learned potential and then loosely by DFT, which in a few left the potential's cell as it was.", "In our tests the cohesive energies of 22 transition metals missed by 0.4 eV per atom on average, and a compound carries its elements' errors in proportion.", "The states at the Fermi level are averaged over about 0.1 eV.", "A label such as Pd1 counts that element's sites, in the structure's order.", "The formation energy is relative to bcc Ta, fcc Pd (ferromagnetic in r²SCAN, unlike the real metal; the moments lower that metal by about 10 meV per Pd atom) and tetragonal In.", "Our list of phases has no other structure of this formula, so none was compared."], "structure": {"cell": {"a": 3.967, "c": 16.057}, "sites": [["Ta", "1a", 0, 0, 0], ["Pd", "1c", 0.5, 0.5, 0], ["Pd", "1d", 0.5, 0.5, 0.5], ["Pd", "2h", 0.5, 0.5, 0.2446], ["Pd", "4i", 0, 0.5, 0.1173], ["Pd", "4i", 0, 0.5, 0.3734], ["In", "1b", 0, 0, 0.5], ["In", "2g", 0, 0, 0.2506]], "relaxed_in": "r²SCAN", "before_relaxation": {"source": "a calculated one from the Alexandria database", "space_group": "P4/mmm", "cell": {"a": 4.006, "c": 16.195}, "sites": [["Ta", "1a", 0, 0, 0], ["Pd", "1c", 0.5, 0.5, 0], ["Pd", "1d", 0.5, 0.5, 0.5], ["Pd", "2h", 0.5, 0.5, 0.2449], ["Pd", "4i", 0, 0.5, 0.1173], ["Pd", "4i", 0, 0.5, 0.3734], ["In", "1b", 0, 0, 0.5], ["In", "2g", 0, 0, 0.2502]]}}, "values": {"formation_energy_eV_per_atom": -0.517, "energy_above_hull_meV_per_atom": 7, "cohesive_energy_eV_per_atom": 4.54, "band_gap_eV": 0.0, "states_at_fermi_level_per_eV_per_atom": 0.34, "unenhanced_sommerfeld_coefficient_mJ_per_K2_per_mol_of_atoms": 0.81, "density_g_per_cm3": 11.85, "volume_Å3_per_atom": 15.79, "magnetic_order": "none", "formation_energy_with_spin_orbit_eV_per_atom": -0.515, "band_gap_with_spin_orbit_eV": 0.0, "states_at_fermi_level_with_spin_orbit_per_eV_per_atom": 0.34, "dimensions_of_bonding": 3, "is_polar": false, "nearest_neighbours_Å": {"Pd–Pd": 2.74, "Ta–Pd": 2.74, "Pd–In": 2.8}, "neighbours": {"Ta": "12 Pd (8 at 2.74 and 4 at 2.80 Å) [cuboctahedron]", "Pd1": "8 Pd at 2.74 Å and 4 Ta at 2.80 Å [cuboctahedron]", "Pd2, Pd3 and Pd5": "4 In at 2.80 to 2.84 Å and 8 Pd at 2.80 to 2.86 Å [cuboctahedron]", "Pd4": "2 Ta at 2.74 Å, 8 Pd (2 at 2.74, 4 at 2.80 and 2 at 2.85 Å) and 2 In at 2.92 Å [cuboctahedron]", "In1 and In2": "12 Pd at 2.80 to 2.92 Å [cuboctahedron]"}, "shortest_distances_of_other_pairs_Å": {"Ta–Ta": 3.97, "In–In": 3.97}, "lowest_mixture_of_other_formulas": [{"formula": "TaPd9In2", "space_group": "P4/mmm", "share_of_atoms": 0.75, "formation_energy_eV_per_atom": -0.531, "structure_is_from": "Alexandria"}, {"formula": "Pd3In", "space_group": "I4/mmm", "share_of_atoms": 0.25, "formation_energy_eV_per_atom": -0.503, "structure_is_from": "the Materials Project"}], "energy_above_that_mixture_meV_per_atom": 7}, "notes_on_the_results": {"notes": ["The relaxed crystal is itself among the listed phases, one from Alexandria.", "No lower state came from starting with parallel spins."]}, "run_times": {"relaxation_and_ground_state": ["The learned potential PET-MAD, first guess at the structure, which DFT may not use (16 atoms): 14 s on 4 vCPUs (Intel Xeon).", "r²SCAN single point, 4 runs (16 atoms): from 11 s (32 k-points, spin-polarised) to 89 s (864 k-points) on 4 vCPUs, summing to 2.6 min.", "r²SCAN single point (16 atoms, 243 k-points, spin-polarised, light settings): 11 s on 16 vCPUs (AMD EPYC).", "r²SCAN relaxation (16 atoms, 196 k-points, 5 steps): 21 s on 4 vCPUs (Intel Xeon 6975P-C).", "r²SCAN single point with band energies (16 atoms, 196 k-points, bands at 111 k-points): 30 s on 4 vCPUs (Intel Xeon 6975P-C).", "r²SCAN single point with density of states (16 atoms, 98 k-points, 784-point k-mesh for the density of states): 41 s on 4 vCPUs (Intel Xeon 6975P-C).", "r²SCAN+SOC single point with density of states (16 atoms, 98 k-points, 784-point k-mesh for the density of states): 5 s on one H100 GPU.", "Together these used 20 vCPU-minutes and 5 s of an H100."]}}